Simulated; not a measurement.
{"material": "amorphous Si₀.₈Ti₀.₂O₂ on Ge", "family": "amorphous insulators on silicon, germanium and other cubic channels", "design": {"channel": "Ge", "host": "Si", "guest": "Ti", "share": 0.2, "nitrogen": 0}, "what": "one periodic stack of amorphous Si₀.₈Ti₀.₂O₂ and Ge(001), with two interfaces", "formula": "Ti9Ge88O106Si36", "method": "A stack is periodic, with two abrupt interfaces on Ge(001), and has no native oxide, interlayer, hydrogen or fixed charge. The insulator has just enough extra anions to take the electrons of the faces' cut bonds. The insulator was melted and quenched between the faces by the learned potential PET-MAD, with every mass set to 25 u, under restraints that keep the channel whole, its back bonds free of anions, the anions apart and the film unpolarised. Then r²SCAN relaxed it for up to about eight steps at one k-point, with the channel's inner planes held, and lined up the two sides by the potentials at their atoms. The insulator's edges are medians over 6 cells of the glass alone, which PET-MAD quenched and r²SCAN relaxed. They are from PBE0 with 1/ε∞ of exact exchange, in one snapshot of PET-MAD's zero-point and 300 K vibrations. The channel's edges are HSE06's at r²SCAN's lattice, with the valence edge raised as spin–orbit coupling raises r²SCAN's. The code is our DFT code, but for the channel's lattice and spin–orbit shift and the glass's ε∞, which are VASP's.", "check_against_measurements": {"summary": "This method failed its check, against internal photoemission from one group on 12 channels and photoemission from seven groups on silicon. Between channels, a change in the insulator's conduction edge over the channel's valence edge was 0.68 eV off (root mean square), where 0.5 was allowed and predicting no change gives 0.70. A change of insulator was 0.69 eV off for electrons, against 0.64, and 0.87 for holes, against 0.92. Without silica, both were about twice as far off as predicting no change. Against internal photoemission, the conduction edges of insulators other than silica lay 0.5 eV too low on silicon, on average, and 0.5 eV too high on germanium. Barriers for holes were 0.7 eV too high on average, and Al₂O₃'s and HfO₂'s on silicon 0.9 to 2.3 eV too high. Nine of the alloy channels weren't compared, SiGe among them. The channel's gap, which the barrier for electrons subtracts, is unchecked, as are the density, the permittivity and the bonds.", "properties": {}}, "caveats": ["The potential feels no long-range field, and it sets where the ions near the interface end up, and so the interface's dipole. Melting eight pairs again in r²SCAN moved their mean barriers by up to 0.7 eV, and the standard errors leave that out.", "A stack has a gap if r²SCAN gives it over 0.3 eV at its one k-point. The others are averaged in, and the mean is unsound if they are the majority.", "By our own rule, a cell is partly crystallised if its cations' strongest Bragg peak is over half a perfect crystal's. Glassy ones have 0.15 to 0.4 of it, and some lie between.", "The hybrid's gaps of these glasses can miss those of real films by about 2 eV either way. Silica's is 9.9 eV against a measured 8.9 (Afanas'ev and Stesmans, 2000)."], "this_stack": {"electron_barrier_ev": 1.991, "hole_barrier_ev": 5.149, "r2scan_gap_at_one_k_point_ev": 0.134}, "mean_of_all_stacks": {"electron_barrier_ev": 2.735, "hole_barrier_ev": 4.405, "percent_with_a_gap": 80.0}, "partly_crystallised": false, "strongest_bragg_peak_of_the_cations": 0.194, "mean_atom_of_the_channel_faces": {"bonds_to_insulator_anions": 2.062, "bonds_to_insulator_cations": 0.062, "bonds_along_the_face": 0.0, "share_with_under_four_bonds": 0.0}, "largest_force_left_ev_angstrom": 0.089, "quench_ps": 13.8, "structure_from_learned_potential": {"lattice_angstrom": [[11.361, 0.0, 0.0], [0.0, 11.361, 0.0], [0.0, 0.0, 32.625]], "sites_fractional": [["Ge", 0.9971, 0.9671, 0.4346], ["Ge", 0.277, 0.2628, 0.4489], ["Ge", 0.9826, 0.4796, 0.4418], ["Ge", 0.2911, 0.7829, 0.4275], ["Ge", 0.4991, 0.9801, 0.4334], ["Ge", 0.7826, 0.2655, 0.4345], ["Ge", 0.5504, 0.53, 0.4345], ["Ge", 0.7651, 0.7488, 0.4439], ["Ge", 0.1344, 0.3721, 0.4004], ["Ge", 0.3865, 0.1347, 0.3965], ["Ge", 0.1368, 0.8771, 0.3872], ["Ge", 0.3914, 0.6222, 0.3926], ["Ge", 0.6415, 0.3777, 0.3913], ["Ge", 0.8898, 0.1206, 0.3936], ["Ge", 0.6451, 0.8709, 0.3937], ["Ge", 0.8844, 0.6273, 0.3958], ["Ge", 0.0096, 0.2529, 0.3513], ["Ge", 0.2582, 0.0132, 0.3489], ["Ge", 0.0042, 0.7495, 0.3489], ["Ge", 0.2523, 0.4998, 0.3522], ["Ge", 0.5061, 0.2558, 0.3499], ["Ge", 0.7558, 0.0051, 0.3496], ["Ge", 0.5095, 0.7531, 0.349], ["Ge", 0.7595, 0.5075, 0.3487], ["Ge", 0.125, 0.125, 0.3047], ["Ge", 0.375, 0.375, 0.3047], ["Ge", 0.125, 0.625, 0.3047], ["Ge", 0.375, 0.875, 0.3047], ["Ge", 0.625, 0.125, 0.3047], ["Ge", 0.875, 0.375, 0.3047], ["Ge", 0.625, 0.625, 0.3047], ["Ge", 0.875, 0.875, 0.3047], ["Ge", 0.0, 0.0, 0.2612], ["Ge", 0.25, 0.25, 0.2612], ["Ge", 0.0, 0.5, 0.2612], ["Ge", 0.25, 0.75, 0.2612], ["Ge", 0.5, 0.0, 0.2612], ["Ge", 0.75, 0.25, 0.2612], ["Ge", 0.5, 0.5, 0.2612], ["Ge", 0.75, 0.75, 0.2612], ["Ge", 0.125, 0.375, 0.2176], ["Ge", 0.375, 0.125, 0.2176], ["Ge", 0.125, 0.875, 0.2176], ["Ge", 0.375, 0.625, 0.2176], ["Ge", 0.625, 0.375, 0.2176], ["Ge", 0.875, 0.125, 0.2176], ["Ge", 0.625, 0.875, 0.2176], ["Ge", 0.875, 0.625, 0.2176], ["Ge", 0.0, 0.25, 0.1741], ["Ge", 0.25, 0.0, 0.1741], ["Ge", 0.0, 0.75, 0.1741], ["Ge", 0.25, 0.5, 0.1741], ["Ge", 0.5, 0.25, 0.1741], ["Ge", 0.75, 0.0, 0.1741], ["Ge", 0.5, 0.75, 0.1741], ["Ge", 0.75, 0.5, 0.1741], ["Ge", 0.125, 0.125, 0.1306], ["Ge", 0.375, 0.375, 0.1306], ["Ge", 0.125, 0.625, 0.1306], ["Ge", 0.375, 0.875, 0.1306], ["Ge", 0.625, 0.125, 0.1306], ["Ge", 0.875, 0.375, 0.1306], ["Ge", 0.625, 0.625, 0.1306], ["Ge", 0.875, 0.875, 0.1306], ["Ge", 0.9974, 0.0062, 0.0889], ["Ge", 0.248, 0.2486, 0.0853], ["Ge", 0.9983, 0.5028, 0.0876], ["Ge", 0.2472, 0.7529, 0.0893], ["Ge", 0.4963, 0.0067, 0.0852], ["Ge", 0.7315, 0.2672, 0.0882], ["Ge", 0.4998, 0.5057, 0.0858], ["Ge", 0.7481, 0.7496, 0.0866], ["Ge", 0.1134, 0.3714, 0.0449], ["Ge", 0.372, 0.1301, 0.0379], ["Ge", 0.1302, 0.8831, 0.048], ["Ge", 0.3692, 0.6316, 0.0462], ["Ge", 0.6222, 0.3926, 0.0369], ["Ge", 0.8594, 0.1367, 0.0535], ["Ge", 0.6205, 0.8748, 0.0449], ["Ge", 0.8786, 0.6286, 0.043], ["Ge", 0.9673, 0.2545, 0.006], ["Ge", 0.2628, 0.9781, 0.9974], ["Ge", 0.9863, 0.7839, 0.0048], ["Ge", 0.2437, 0.499, 0.0075], ["Ge", 0.4603, 0.2955, 0.9967], ["Ge", 0.761, 0.9992, 0.0092], ["Ge", 0.4765, 0.7713, 0.0032], ["Ge", 0.791, 0.4883, 0.9949], ["O", 0.4393, 0.7039, 0.8818], ["O", 0.2146, 0.7266, 0.4689], ["O", 0.9987, 0.1366, 0.9731], ["O", 0.8379, 0.4803, 0.7869], ["O", 0.374, 0.4005, 0.8854], ["O", 0.2015, 0.3764, 0.8352], ["O", 0.0534, 0.8951, 0.6765], ["O", 0.8039, 0.715, 0.793], ["O", 0.7995, 0.5761, 0.9498], ["O", 0.6531, 0.1071, 0.5478], ["Si", 0.6716, 0.2172, 0.8553], ["Si", 0.7634, 0.0335, 0.9137], ["O", 0.987, 0.6849, 0.6423], ["O", 0.0695, 0.4245, 0.7693], ["Ti", 0.6928, 0.6323, 0.7626], ["O", 0.6068, 0.544, 0.7081], ["O", 0.2935, 0.2855, 0.6431], ["O", 0.8789, 0.7625, 0.5749], ["Si", 0.2506, 0.8835, 0.5845], ["Si", 0.6177, 0.1406, 0.5013], ["Si", 0.4685, 0.3731, 0.5043], ["O", 0.7949, 0.4842, 0.8675], ["O", 0.902, 0.997, 0.912], ["O", 0.8158, 0.5567, 0.6036], ["O", 0.729, 0.1827, 0.682], ["O", 0.6598, 0.3454, 0.7368], ["O", 0.6267, 0.7591, 0.741], ["O", 0.8919, 0.7055, 0.8674], ["Si", 0.2685, 0.7563, 0.7248], ["O", 0.3617, 0.6629, 0.7468], ["O", 0.0867, 0.2506, 0.6072], ["Si", 0.545, 0.4144, 0.7212], ["Si", 0.1892, 0.7338, 0.517], ["O", 0.3806, 0.8816, 0.9841], ["O", 0.0978, 0.3416, 0.6795], ["Si", 0.5086, 0.6322, 0.9214], ["O", 0.1679, 0.5806, 0.968], ["O", 0.7168, 0.0504, 0.961], ["O", 0.3853, 0.8866, 0.4518], ["Ti", 0.5741, 0.6191, 0.6557], ["O", 0.0105, 0.6242, 0.7983], ["O", 0.9397, 0.5485, 0.7194], ["O", 0.6896, 0.3688, 0.5842], ["O", 0.5701, 0.3025, 0.871], ["O", 0.8973, 0.8695, 0.4582], ["O", 0.3797, 0.5911, 0.9433], ["Si", 0.6658, 0.8781, 0.6429], ["Si", 0.4237, 0.5674, 0.7783], ["O", 0.7443, 0.1605, 0.8926], ["O", 0.7546, 0.2959, 0.8265], ["Si", 0.1594, 0.2455, 0.649], ["O", 0.1809, 0.0053, 0.9527], ["O", 0.2838, 0.807, 0.5443], ["O", 0.6216, 0.1151, 0.8258], ["O", 0.3491, 0.5478, 0.8196], ["O", 0.5661, 0.0237, 0.4798], ["O", 0.4211, 0.914, 0.8837], ["O", 0.1209, 0.3837, 0.5419], ["O", 0.4662, 0.4054, 0.5528], ["O", 0.6796, 0.7351, 0.6466], ["Si", 0.0884, 0.5199, 0.5334], ["Si", 0.7602, 0.2497, 0.7245], ["O", 0.5401, 0.1351, 0.751], ["O", 0.6407, 0.6923, 0.8935], ["O", 0.7624, 0.9516, 0.6687], ["Si", 0.9675, 0.5233, 0.7669], ["O", 0.8394, 0.9675, 0.5404], ["O", 0.8032, 0.1018, 0.6086], ["O", 0.9373, 0.0975, 0.6757], ["O", 0.6808, 0.9359, 0.8914], ["O", 0.6845, 0.958, 0.7713], ["O", 0.9739, 0.3572, 0.8374], ["O", 0.0249, 0.174, 0.5359], ["O", 0.564, 0.5955, 0.7916], ["O", 0.5543, 0.4715, 0.4848], ["O", 0.5635, 0.4978, 0.9168], ["Si", 0.329, 0.8049, 0.8808], ["Si", 0.1573, 0.8585, 0.8071], ["Si", 0.4262, 0.2495, 0.6548], ["O", 0.5012, 0.2832, 0.9448], ["O", 0.7323, 0.1937, 0.4789], ["Si", 0.4151, 0.8452, 0.6561], ["O", 0.0578, 0.7864, 0.5234], ["O", 0.3648, 0.8999, 0.6145], ["O", 0.5534, 0.7153, 0.9604], ["Si", 0.9281, 0.7254, 0.8196], ["Ti", 0.8969, 0.8237, 0.5223], ["O", 0.1598, 0.1116, 0.6674], ["Si", 0.0574, 0.0327, 0.6886], ["O", 0.2114, 0.5581, 0.8863], ["Ti", 0.9557, 0.4064, 0.6881], ["O", 0.4771, 0.3487, 0.6859], ["O", 0.5071, 0.2654, 0.6147], ["O", 0.515, 0.2389, 0.5014], ["O", 0.2059, 0.598, 0.5319], ["O", 0.3313, 0.8647, 0.6971], ["O", 0.106, 0.2082, 0.7927], ["O", 0.8775, 0.3632, 0.9814], ["O", 0.8799, 0.3692, 0.4569], ["O", 0.2461, 0.7648, 0.9189], ["O", 0.0181, 0.8361, 0.8175], ["O", 0.1928, 0.8104, 0.762], ["Si", 0.2855, 0.4719, 0.856], ["Si", 0.8162, 0.4142, 0.5995], ["O", 0.0811, 0.0011, 0.4786], ["O", 0.9072, 0.3519, 0.569], ["Si", 0.0335, 0.2899, 0.5637], ["Si", 0.58, 0.8635, 0.7715], ["Si", 0.5504, 0.3846, 0.5919], ["O", 0.8562, 0.3807, 0.6465], ["O", 0.6306, 0.6585, 0.4408], ["Si", 0.8414, 0.4039, 0.8303], ["O", 0.5672, 0.8208, 0.8187], ["O", 0.1759, 0.9987, 0.8085], ["Si", 0.6533, 0.0941, 0.7781], ["Si", 0.7444, 0.0225, 0.5715], ["O", 0.1629, 0.8069, 0.6139], ["O", 0.2006, 0.0069, 0.5672], ["O", 0.3489, 0.3787, 0.4766], ["O", 0.0194, 0.5698, 0.5732], ["O", 0.4396, 0.7031, 0.6557], ["Ti", 0.7845, 0.6174, 0.8963], ["Ti", 0.5662, 0.8394, 0.8725], ["O", 0.8877, 0.3114, 0.7243], ["O", 0.4576, 0.9197, 0.7576], ["O", 0.7696, 0.159, 0.7621], ["O", 0.334, 0.384, 0.9885], ["O", 0.0148, 0.5355, 0.4911], ["Si", 0.0895, 0.3392, 0.8086], ["O", 0.2902, 0.1166, 0.7518], ["O", 0.445, 0.4429, 0.7552], ["O", 0.8959, 0.9209, 0.9975], ["Si", 0.247, 0.6236, 0.9289], ["O", 0.2474, 0.8026, 0.8405], ["Si", 0.807, 0.0843, 0.6576], ["Si", 0.1615, 0.0933, 0.772], ["Si", 0.4998, 0.3724, 0.9057], ["O", 0.0363, 0.8158, 0.9555], ["O", 0.0732, 0.0418, 0.7378], ["Ti", 0.0158, 0.984, 0.9514], ["Ti", 0.4193, 0.056, 0.728], ["Si", 0.0946, 0.7717, 0.6555], ["O", 0.2449, 0.1755, 0.4925], ["O", 0.5447, 0.5023, 0.6211], ["O", 0.7851, 0.7305, 0.4977], ["O", 0.6688, 0.9207, 0.5959], ["O", 0.1773, 0.7039, 0.6904], ["O", 0.5402, 0.9075, 0.6656], ["Si", 0.9253, 0.6486, 0.5979], ["O", 0.4275, 0.1221, 0.6766], ["Ti", 0.1444, 0.0809, 0.5197]]}, "structure_after_r2scan": {"lattice_angstrom": [[11.361, 0.0, 0.0], [0.0, 11.361, 0.0], [0.0, 0.0, 32.625]], "sites_fractional": [["Ge", 0.9849, 0.9634, 0.4307], ["Ge", 0.2668, 0.2519, 0.4433], ["Ge", 0.9769, 0.4715, 0.4386], ["Ge", 0.2809, 0.7756, 0.4253], ["Ge", 0.4889, 0.9741, 0.4291], ["Ge", 0.7765, 0.2589, 0.4306], ["Ge", 0.5386, 0.5256, 0.4316], ["Ge", 0.7571, 0.7432, 0.4374], ["Ge", 0.1283, 0.3669, 0.3982], ["Ge", 0.3808, 0.1298, 0.3937], ["Ge", 0.1297, 0.8733, 0.3862], ["Ge", 0.3833, 0.619, 0.3907], ["Ge", 0.6331, 0.3729, 0.3909], ["Ge", 0.8849, 0.1187, 0.3905], ["Ge", 0.6373, 0.8686, 0.3913], ["Ge", 0.8823, 0.6207, 0.3943], ["Ge", 0.0061, 0.2501, 0.349], ["Ge", 0.2532, 0.0083, 0.3476], ["Ge", 0.9999, 0.7453, 0.3475], ["Ge", 0.248, 0.4964, 0.3504], ["Ge", 0.5021, 0.2523, 0.3483], ["Ge", 0.7511, 0.0014, 0.3478], ["Ge", 0.5046, 0.7496, 0.3477], ["Ge", 0.7552, 0.5023, 0.3482], ["Ge", 0.125, 0.125, 0.3047], ["Ge", 0.375, 0.375, 0.3047], ["Ge", 0.125, 0.625, 0.3047], ["Ge", 0.375, 0.875, 0.3047], ["Ge", 0.625, 0.125, 0.3047], ["Ge", 0.875, 0.375, 0.3047], ["Ge", 0.625, 0.625, 0.3047], ["Ge", 0.875, 0.875, 0.3047], ["Ge", 0.0, 0.0, 0.2612], ["Ge", 0.25, 0.25, 0.2612], ["Ge", 0.0, 0.5, 0.2612], ["Ge", 0.25, 0.75, 0.2612], ["Ge", 0.5, 0.0, 0.2612], ["Ge", 0.75, 0.25, 0.2612], ["Ge", 0.5, 0.5, 0.2612], ["Ge", 0.75, 0.75, 0.2612], ["Ge", 0.125, 0.375, 0.2176], ["Ge", 0.375, 0.125, 0.2176], ["Ge", 0.125, 0.875, 0.2176], ["Ge", 0.375, 0.625, 0.2176], ["Ge", 0.625, 0.375, 0.2176], ["Ge", 0.875, 0.125, 0.2176], ["Ge", 0.625, 0.875, 0.2176], ["Ge", 0.875, 0.625, 0.2176], ["Ge", 0.0, 0.25, 0.1741], ["Ge", 0.25, 0.0, 0.1741], ["Ge", 0.0, 0.75, 0.1741], ["Ge", 0.25, 0.5, 0.1741], ["Ge", 0.5, 0.25, 0.1741], ["Ge", 0.75, 0.0, 0.1741], ["Ge", 0.5, 0.75, 0.1741], ["Ge", 0.75, 0.5, 0.1741], ["Ge", 0.125, 0.125, 0.1306], ["Ge", 0.375, 0.375, 0.1306], ["Ge", 0.125, 0.625, 0.1306], ["Ge", 0.375, 0.875, 0.1306], ["Ge", 0.625, 0.125, 0.1306], ["Ge", 0.875, 0.375, 0.1306], ["Ge", 0.625, 0.625, 0.1306], ["Ge", 0.875, 0.875, 0.1306], ["Ge", 0.9971, 0.0054, 0.0887], ["Ge", 0.2483, 0.2466, 0.0849], ["Ge", 0.999, 0.4991, 0.0868], ["Ge", 0.2496, 0.7503, 0.0889], ["Ge", 0.4953, 0.0043, 0.085], ["Ge", 0.7328, 0.266, 0.0879], ["Ge", 0.4996, 0.5051, 0.085], ["Ge", 0.7483, 0.7456, 0.0868], ["Ge", 0.108, 0.3614, 0.0431], ["Ge", 0.3685, 0.1242, 0.0361], ["Ge", 0.1275, 0.8783, 0.048], ["Ge", 0.3658, 0.6267, 0.0434], ["Ge", 0.62, 0.3888, 0.0355], ["Ge", 0.8569, 0.1333, 0.0519], ["Ge", 0.6134, 0.8638, 0.045], ["Ge", 0.8755, 0.6221, 0.0416], ["Ge", 0.9587, 0.2471, 0.0017], ["Ge", 0.2535, 0.9717, 0.9962], ["Ge", 0.9859, 0.7767, 0.0053], ["Ge", 0.2405, 0.4874, 0.0064], ["Ge", 0.4593, 0.2897, 0.9951], ["Ge", 0.7563, 0.986, 0.0119], ["Ge", 0.4682, 0.7686, 0.9991], ["Ge", 0.787, 0.4839, 0.9922], ["O", 0.4182, 0.6917, 0.8752], ["O", 0.2076, 0.7169, 0.4673], ["O", 0.9784, 0.1314, 0.9665], ["O", 0.8337, 0.4347, 0.7865], ["O", 0.3797, 0.3865, 0.8806], ["O", 0.2058, 0.3411, 0.8325], ["O", 0.027, 0.8784, 0.6764], ["O", 0.7778, 0.6999, 0.7821], ["O", 0.7873, 0.5708, 0.9461], ["O", 0.6332, 0.1088, 0.5425], ["Si", 0.6751, 0.2022, 0.8602], ["Si", 0.7432, 0.0069, 0.916], ["O", 0.9501, 0.6751, 0.6386], ["O", 0.0644, 0.4035, 0.7702], ["Ti", 0.6476, 0.6486, 0.7532], ["O", 0.568, 0.5533, 0.7022], ["O", 0.2692, 0.2574, 0.6342], ["O", 0.8543, 0.7563, 0.5697], ["Si", 0.2127, 0.8808, 0.5825], ["Si", 0.6106, 0.1351, 0.4945], ["Si", 0.4566, 0.3655, 0.4978], ["O", 0.7745, 0.4672, 0.8646], ["O", 0.8809, 0.9717, 0.9117], ["O", 0.7878, 0.5469, 0.5951], ["O", 0.7017, 0.1595, 0.6795], ["O", 0.6395, 0.3507, 0.7184], ["O", 0.5831, 0.7791, 0.7345], ["O", 0.8564, 0.6894, 0.8593], ["Si", 0.2344, 0.7323, 0.7194], ["O", 0.324, 0.636, 0.7412], ["O", 0.0568, 0.2261, 0.6023], ["Si", 0.5166, 0.4173, 0.7134], ["Si", 0.1701, 0.7273, 0.5143], ["O", 0.3673, 0.874, 0.9799], ["O", 0.08, 0.3227, 0.6736], ["Si", 0.4937, 0.6274, 0.9163], ["O", 0.1601, 0.5605, 0.9655], ["O", 0.6966, 0.0085, 0.963], ["O", 0.3754, 0.8814, 0.4477], ["Ti", 0.5399, 0.6117, 0.6463], ["O", 0.9826, 0.6049, 0.7935], ["O", 0.9295, 0.5182, 0.7176], ["O", 0.6704, 0.3518, 0.5788], ["O", 0.585, 0.3063, 0.8696], ["O", 0.8805, 0.8671, 0.4524], ["O", 0.3692, 0.5797, 0.9379], ["Si", 0.633, 0.8674, 0.6348], ["Si", 0.3947, 0.5534, 0.7742], ["O", 0.7207, 0.1399, 0.9007], ["O", 0.7859, 0.2543, 0.8359], ["Si", 0.1346, 0.2224, 0.6432], ["O", 0.165, 0.9962, 0.9527], ["O", 0.2557, 0.8081, 0.5426], ["O", 0.614, 0.1094, 0.8291], ["O", 0.3255, 0.5296, 0.816], ["O", 0.5563, 0.0163, 0.4755], ["O", 0.3909, 0.8993, 0.8777], ["O", 0.108, 0.3794, 0.5439], ["O", 0.4485, 0.3738, 0.5474], ["O", 0.6478, 0.7241, 0.637], ["Si", 0.0739, 0.5135, 0.5323], ["Si", 0.7345, 0.2445, 0.7176], ["O", 0.4971, 0.1673, 0.7622], ["O", 0.6181, 0.6849, 0.886], ["O", 0.7333, 0.9327, 0.6615], ["Si", 0.9526, 0.4918, 0.7655], ["O", 0.8133, 0.9621, 0.535], ["O", 0.7764, 0.0907, 0.6045], ["O", 0.9106, 0.0774, 0.6702], ["O", 0.6553, 0.9226, 0.8893], ["O", 0.6416, 0.9819, 0.7626], ["O", 0.981, 0.3668, 0.8436], ["O", 0.0083, 0.1776, 0.5262], ["O", 0.5289, 0.6042, 0.7851], ["O", 0.5322, 0.4784, 0.4834], ["O", 0.5592, 0.4962, 0.9142], ["Si", 0.3029, 0.7862, 0.8751], ["Si", 0.128, 0.8391, 0.8015], ["Si", 0.4003, 0.2473, 0.6522], ["O", 0.5034, 0.2784, 0.9428], ["O", 0.7323, 0.1752, 0.4733], ["Si", 0.3823, 0.8344, 0.6517], ["O", 0.0356, 0.7743, 0.5173], ["O", 0.3214, 0.9017, 0.6141], ["O", 0.5353, 0.7192, 0.953], ["Si", 0.8978, 0.7071, 0.8121], ["Ti", 0.8766, 0.8184, 0.5174], ["O", 0.1336, 0.0912, 0.6637], ["Si", 0.0292, 0.0174, 0.6863], ["O", 0.1995, 0.5264, 0.8842], ["Ti", 0.9381, 0.3888, 0.6824], ["O", 0.4308, 0.3641, 0.6795], ["O", 0.4911, 0.2539, 0.6145], ["O", 0.517, 0.2404, 0.4873], ["O", 0.1896, 0.5941, 0.5315], ["O", 0.3064, 0.8342, 0.6939], ["O", 0.0601, 0.188, 0.7982], ["O", 0.8738, 0.3606, 0.9775], ["O", 0.8691, 0.3661, 0.4528], ["O", 0.2226, 0.7408, 0.9128], ["O", 0.9877, 0.8187, 0.8103], ["O", 0.1609, 0.7896, 0.7565], ["Si", 0.2786, 0.4465, 0.8536], ["Si", 0.7948, 0.4043, 0.5936], ["O", 0.0639, 0.9901, 0.4766], ["O", 0.8877, 0.3446, 0.5631], ["Si", 0.014, 0.2817, 0.5593], ["Si", 0.542, 0.8828, 0.7663], ["Si", 0.5317, 0.366, 0.5871], ["O", 0.8359, 0.3743, 0.6405], ["O", 0.6228, 0.6523, 0.4327], ["Si", 0.8424, 0.3819, 0.8333], ["O", 0.5433, 0.833, 0.8127], ["O", 0.1496, 0.9791, 0.8027], ["Si", 0.6199, 0.1128, 0.78], ["Si", 0.7183, 0.0169, 0.5661], ["O", 0.1228, 0.7992, 0.6096], ["O", 0.1635, 0.0039, 0.5649], ["O", 0.337, 0.3695, 0.4703], ["O", 0.9972, 0.5652, 0.57], ["O", 0.4065, 0.6936, 0.6429], ["Ti", 0.7584, 0.6018, 0.8925], ["Ti", 0.5402, 0.8328, 0.868], ["O", 0.8693, 0.2873, 0.7159], ["O", 0.4176, 0.9405, 0.7536], ["O", 0.7281, 0.185, 0.762], ["O", 0.3343, 0.3783, 0.9851], ["O", 0.0079, 0.5231, 0.4885], ["Si", 0.0802, 0.3228, 0.8113], ["O", 0.2428, 0.1349, 0.7518], ["O", 0.4326, 0.4297, 0.7531], ["O", 0.8953, 0.9155, 0.9989], ["Si", 0.2331, 0.6017, 0.9254], ["O", 0.2199, 0.7839, 0.8347], ["Si", 0.7796, 0.0658, 0.6531], ["Si", 0.1211, 0.0855, 0.7717], ["Si", 0.5034, 0.3663, 0.9038], ["O", 0.023, 0.8042, 0.9543], ["O", 0.0382, 0.037, 0.7353], ["Ti", 0.9993, 0.9726, 0.9509], ["Ti", 0.385, 0.0888, 0.7345], ["Si", 0.0607, 0.7579, 0.652], ["O", 0.2338, 0.1624, 0.4864], ["O", 0.5219, 0.4894, 0.6131], ["O", 0.7711, 0.7239, 0.4917], ["O", 0.6371, 0.9154, 0.5884], ["O", 0.1439, 0.6825, 0.6843], ["O", 0.5087, 0.8965, 0.6576], ["Si", 0.8969, 0.6409, 0.5927], ["O", 0.4105, 0.132, 0.6812], ["Ti", 0.1272, 0.0777, 0.5151]]}, "definitions": "The barrier for holes is the channel's valence edge less the insulator's, and that for electrons is the insulator's conduction edge less the channel's. By our own rule, the glass's valence edge passes over one filled level for every 20 anions, which in oxides usually puts it 0.2 to 0.7 eV under the highest, and with nitrogen can put it further. Its conduction edge passes over up to as many empty levels that are spread over fewer than ten atoms.", "run_times": ["r²SCAN and HSE06 on the channel's crystal in our DFT code (8 atoms): 44 s on 16 vCPUs (Intel Xeon).", "melt, quench and vibrations of the glass with PET-MAD, 6 runs (120 atoms): 1,881 to 2,859 s each on 4 vCPUs (AMD EPYC).", "r²SCAN relaxation of the glass in our DFT code, 6 runs (120 atoms): 203 to 392 s each on 16 vCPUs (AMD EPYC).", "levels of the glass in our DFT code, once with HSE06 and twice with dielectric-dependent PBE0, 6 runs (120 atoms): 291 to 526 s each on 16 vCPUs (AMD EPYC, Intel Xeon).", "melt and quench of the insulator on the channel with PET-MAD, 10 runs (239 atoms): 652 to 1,787 s each on 16 vCPUs (AMD EPYC, Intel Xeon).", "r²SCAN relaxation of the stack in our DFT code, 10 runs (239 atoms): 245 to 941 s each on 16 vCPUs (AMD EPYC, Intel Xeon)."]}